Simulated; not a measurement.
{"series": "The step along [001] between (110) terraces, on the (650) faces of fcc crystals", "what_changes": "the crystal", "about": "These values are gathered from the members' own records, and the series may have further members that aren't given here. A pair of members is compared in the methods that have both. The methods disagree on it if two put it in opposite orders, each by more than any stated margin, and it's otherwise too close to tell if one is within that margin. Signs are counted likewise. A percentage is null where the mean size is within the margin. Agreement between methods doesn't show that they're right.", "quantities": [{"quantity": "the step's energy, in meV/Å", "methods_and_checks": [{"for": ["Ag", "Cu", "Rh"], "about": "Single points in VASP on PBEsol's structures, each stretched to the method's own bulk lattice, at 0 K and with no reconstruction. The slabs are about 18 Å thick, with 0.3 eV of smearing. The method missed our check against 13 measured step energies: r²SCAN+rVV10 was within 20% on Cu, Ag, Pt and Pb, but far off on TiN(111) and Nb(110). Its dipoles were 28% and 76% under two measured ones."}, {"for": ["Ir"], "about": "Single points in VASP on PBEsol's structures, each stretched to the method's own bulk lattice, at 0 K and with no reconstruction. The slabs are about 24 Å thick, with 0.3 eV of smearing. The method missed our check against 13 measured step energies: r²SCAN+rVV10 was within 20% on Cu, Ag, Pt and Pb, but far off on TiN(111) and Nb(110). Its dipoles were 28% and 76% under two measured ones."}], "members": [{"member": "Ag", "note": "A numerical check moves PBEsol's 109 meV by 17 meV, so the values may be off by about as much. The thinner slab moves PBEsol's dipole of 0.057 debye by 0.026, so the dipoles are only rough.", "r²SCAN+rVV10": 31.6, "PBEsol": 27.0, "RPBE": 9.7, "LDA": 32.1}, {"member": "Cu", "note": "The thinner slab moves PBEsol's dipole of 0.002 debye by 0.009, so the dipoles are only rough.", "r²SCAN+rVV10": 49.1, "PBEsol": 45.9, "RPBE": 32.6, "LDA": 49.5}, {"member": "Ir", "note": "A numerical check moves PBEsol's 346 meV by 42 meV, so the values may be off by about as much. The thinner slab moves PBEsol's dipole of -0.007 debye by 0.026, so the dipoles are only rough.", "r²SCAN+rVV10": 90.4, "PBEsol": 90.3, "RPBE": 74.8, "LDA": 92.7}, {"member": "Rh", "note": "A numerical check moves PBEsol's 288 meV by 36 meV, so the values may be off by about as much. In r²SCAN+rVV10, spin lowers the thinner slab by 62 meV for each period of step, so that method's values, which are without spin, aren't of its lowest state. The other methods weren't tried with spin. The thinner slab moves PBEsol's dipole of 0.018 debye by 0.081, so the dipoles are only rough.", "r²SCAN+rVV10": 77.9, "PBEsol": 76.4, "RPBE": 61.6, "LDA": 80.2}], "agreement": {"margin": 3.0, "all methods": {"on_each_member's_sign": {"agree": 4, "disagree": 0}, "on_each_pair's_order": {"agree": 6, "disagree": 0}}, "PBEsol against r²SCAN+rVV10": {"on_each_member's_sign": {"agree": 4, "disagree": 0}, "on_each_pair's_order": {"agree": 6, "disagree": 0}, "mean_difference": -2.35, "mean_absolute_difference_as_percent_of_the_mean_size": 3.8, "mean_absolute_difference_in_changes_between_members_as_percent_of_their_mean_size": 7.4}, "RPBE against r²SCAN+rVV10": {"on_each_member's_sign": {"agree": 4, "disagree": 0}, "on_each_pair's_order": {"agree": 6, "disagree": 0}, "mean_difference": -17.6, "mean_absolute_difference_as_percent_of_the_mean_size": 28.2, "mean_absolute_difference_in_changes_between_members_as_percent_of_their_mean_size": 9.3}, "LDA against r²SCAN+rVV10": {"on_each_member's_sign": {"agree": 4, "disagree": 0}, "on_each_pair's_order": {"agree": 6, "disagree": 0}, "mean_difference": 1.37, "mean_absolute_difference_as_percent_of_the_mean_size": 2.2, "mean_absolute_difference_in_changes_between_members_as_percent_of_their_mean_size": 3.7}}}, {"quantity": "the step's dipole, in debye for each period", "methods_and_checks": [{"for": ["Ag", "Cu", "Rh"], "about": "Single points in VASP on PBEsol's structures, each stretched to the method's own bulk lattice, at 0 K and with no reconstruction. The slabs are about 18 Å thick, with 0.3 eV of smearing. The method missed our check against 13 measured step energies: r²SCAN+rVV10 was within 20% on Cu, Ag, Pt and Pb, but far off on TiN(111) and Nb(110). Its dipoles were 28% and 76% under two measured ones."}, {"for": ["Ir"], "about": "Single points in VASP on PBEsol's structures, each stretched to the method's own bulk lattice, at 0 K and with no reconstruction. The slabs are about 24 Å thick, with 0.3 eV of smearing. The method missed our check against 13 measured step energies: r²SCAN+rVV10 was within 20% on Cu, Ag, Pt and Pb, but far off on TiN(111) and Nb(110). Its dipoles were 28% and 76% under two measured ones."}], "members": [{"member": "Ag", "note": "A numerical check moves PBEsol's 109 meV by 17 meV, so the values may be off by about as much. The thinner slab moves PBEsol's dipole of 0.057 debye by 0.026, so the dipoles are only rough.", "r²SCAN+rVV10": 0.072, "PBEsol": 0.057, "RPBE": 0.056, "LDA": 0.058}, {"member": "Cu", "note": "The thinner slab moves PBEsol's dipole of 0.002 debye by 0.009, so the dipoles are only rough.", "r²SCAN+rVV10": 0.0, "PBEsol": 0.002, "RPBE": 0.006, "LDA": 0.001}, {"member": "Ir", "note": "A numerical check moves PBEsol's 346 meV by 42 meV, so the values may be off by about as much. The thinner slab moves PBEsol's dipole of -0.007 debye by 0.026, so the dipoles are only rough.", "r²SCAN+rVV10": -0.012, "PBEsol": -0.007, "RPBE": -0.009, "LDA": -0.006}, {"member": "Rh", "note": "A numerical check moves PBEsol's 288 meV by 36 meV, so the values may be off by about as much. In r²SCAN+rVV10, spin lowers the thinner slab by 62 meV for each period of step, so that method's values, which are without spin, aren't of its lowest state. The other methods weren't tried with spin. The thinner slab moves PBEsol's dipole of 0.018 debye by 0.081, so the dipoles are only rough.", "PBEsol": 0.018, "RPBE": 0.009, "LDA": 0.021}], "agreement": {"margin": 0.02, "all methods": {"on_each_member's_sign": {"agree": 1, "disagree": 0, "too_close_to_tell": 3}, "on_each_pair's_order": {"agree": 3, "disagree": 0, "too_close_to_tell": 3}}, "RPBE against PBEsol": {"on_each_member's_sign": {"agree": 1, "disagree": 0, "too_close_to_tell": 3}, "on_each_pair's_order": {"agree": 3, "disagree": 0, "too_close_to_tell": 3}, "mean_difference": -0.002, "mean_absolute_difference_as_percent_of_the_mean_size": 19.0, "mean_absolute_difference_in_changes_between_members_as_percent_of_their_mean_size": 19.2}, "LDA against PBEsol": {"on_each_member's_sign": {"agree": 1, "disagree": 0, "too_close_to_tell": 3}, "on_each_pair's_order": {"agree": 4, "disagree": 0, "too_close_to_tell": 2}, "mean_difference": 0.001, "mean_absolute_difference_as_percent_of_the_mean_size": 7.1, "mean_absolute_difference_in_changes_between_members_as_percent_of_their_mean_size": 5.8}, "r²SCAN+rVV10 against PBEsol": {"on_each_member's_sign": {"agree": 1, "disagree": 0, "too_close_to_tell": 2}, "on_each_pair's_order": {"agree": 2, "disagree": 0, "too_close_to_tell": 1}, "mean_difference": 0.00267, "mean_absolute_difference_as_percent_of_the_mean_size": 33.3, "mean_absolute_difference_in_changes_between_members_as_percent_of_their_mean_size": 31.2}}}]}